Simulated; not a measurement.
{"guest": "Sn", "face": "NiSi₂(111)", "about": "Sn in place of Ni, from the face inwards. That bears on whether it gathers at the face of a growing film of NiSi2, or is buried in it. The face was cut from the crystal with a = 5.44 Å, with Si outermost.", "method": "Plane-wave PAW DFT in VASP 6.6.1, with its usual datasets at 450 eV. rev-vdW-DF2 made the structures, from the proposals of the learned potential PET-MAD. RPBE, BEEF-vdW and r²SCAN+rVV10 are single points on those, with all lengths scaled to each one's own lattice. The face is an ideal one, in a small cell with no other defect, and energies are electronic unless they say otherwise. The slab is Ni16Si32, 10.9 Å thick with its lowest 16 atoms held, in a cell of 0.51 nm² by 24.5 Å. Its k-mesh is 3×3 for structures and 5×5 for energies, which are extrapolated from a Gaussian smearing of 0.2 eV, and have a dipole correction. The slab's runs have no spin, and each state was tested for a magnet from one start in rev-vdW-DF2. Against rev-vdW-DF2's, lengths are +0.8% in RPBE, +0.3% in BEEF-vdW, -1.0% in r²SCAN+rVV10. The guest is counted from solid α-Sn, and the atom that it replaces from ferromagnetic solid Ni, which needn't be in equilibrium with this compound.", "search": "One Ni atom was replaced in each of 2 of its planes. At each site, PET-MAD relaxed 32 starts up to 1.5 Å off the site, and DFT the lowest one or two that stayed within 2.4 Å of it and left the other atoms on theirs. Any structure in which whole planes of the film had slid was set aside, even if lower, since these values are for the unfaulted film. The guest may be lower between the atoms, on top of the face, or where a neighbour has filled the site, none of which is sought here, and nor is any barrier.", "known_errors": ["Our check against measurements, mostly quoted ones, had only lone atoms in pure metals, with no halogen and only two on a lattice site. It added the interstitials' zero-point energies. For the deepest H's energy against the enthalpy of solution in the bulk, in 14 cases (H), rev-vdW-DF2 was off by a mean 0.11 eV (24% of their mean size), and by 21% in the changes between them, which met our mark. The first figure is 42% in RPBE, 52% in BEEF-vdW and 23% in r²SCAN+rVV10. For the face's state against the deepest, beside the enthalpy of segregation, in 15 cases (C, S, Si and H), rev-vdW-DF2 was off by a mean 0.29 eV (23% of their mean size), and by 56% in the changes between them, which missed our mark. The first figure is 25% in RPBE, 25% in BEEF-vdW and 30% in r²SCAN+rVV10. Those on a lattice site were off by 0.70 eV (50%) and 0.75 eV (79%), against measurements that we had marked beforehand as weak.", "In random samples, the differences between a case's states and tops moved by a mean 0.01 eV (1% of their mean size) and at most 0.10 eV, in 174 cases, with two more k-points each way in rev-vdW-DF2. Lone atoms' formation energies then moved by a mean 0.01 eV (1% of their mean size) and at most 0.14 eV, in 171 cases. The Bader charges' grid wasn't tested.", "Our DFT code, a second code with its own datasets, differed on the energies between states and tops by a mean 0.02 eV (1% of their mean size) and at most 0.14 eV, in 122 cases, and in r²SCAN+rVV10 by a mean 0.02 eV (1% of their mean size) and at most 0.15 eV, in 122 cases. It didn't repeat the formation energies.", "On lattice sites, a larger slab moved those differences in rev-vdW-DF2 by a mean 0.11 eV (13% of their mean size) and at most 0.53 eV, in 18 cases, and the formation energies by a mean 0.09 eV (5% of their mean size) and at most 0.59 eV, in 20 cases.", "Between the atoms, a larger slab moved those differences in rev-vdW-DF2 by a mean 0.08 eV (4% of their mean size) and at most 0.37 eV, in 9 cases, and the formation energies by a mean 0.05 eV (4% of their mean size) and at most 0.20 eV, in 9 cases.", "With three times the starts, on the same potential, 1 of 119 states and 1 of 15 tops were new or over 0.05 eV lower."], "sites": [{"site_under_the_outermost_atoms_Å": 0.7, "outcome": "No minimum was found with the guest on that site. DFT's starts ended 2 with the guest over 2.4 Å from the site."}, {"site_under_the_outermost_atoms_Å": 3.8, "the_guest_lies": "in the site", "formation_energy_eV": {"rev-vdW-DF2": 4.9, "RPBE": 4.83, "BEEF-vdW": 4.92, "r²SCAN+rVV10": 5.82, "range": "0.99 eV, 19% of their mean size", "signs": "agree"}, "in_rev-vdW-DF2": {"move_off_the_site_Å": 0.28, "height_over_the_clean_face's_outermost_atoms_Å": -3.53, "nearest_neighbours_Å": {"Si": [2.63, 2.63, 2.63, 2.66, 2.66, 2.66, 2.75, 2.79]}, "bader_charge_e": 0.09, "largest_move_of_a_film_atom_Å": 0.7, "it_and_its_neighbours_Å": "Sn 0.00 0.00 -3.53; Si -2.15 -1.24 -2.66; Si 2.15 -1.24 -2.66; Si 0.00 2.48 -2.66; Si 2.10 1.21 -4.62; Si 0.00 -2.42 -4.62; Si -2.10 1.21 -4.62; Si -0.01 0.00 -6.28; Si 0.00 0.00 -0.74"}}], "doubts": ["Some of these results are doubtful; see the notes after them."], "notes_on_the_results": {"doubts": ["The state at 3.8 Å isn't the lowest that was found. A structure with one of the film's atoms moved by over 1.5 Å lies 1.08 eV lower, in rev-vdW-DF2 on the structures' mesh, and such structures weren't sought for themselves."]}, "run_times": ["rev-vdW-DF2 single points on a crystal at several volumes in VASP, 3 runs (1 to 3 atoms): 356 to 471 s each on 16 vCPUs (AMD EPYC).", "RPBE single points on a crystal at several volumes in VASP, 3 runs (1 to 3 atoms): 39 to 51 s each on 16 vCPUs (AMD EPYC, Intel Xeon).", "BEEF-vdW single points on a crystal at several volumes in VASP, 3 runs (1 to 3 atoms): 380 to 430 s each on 16 vCPUs (AMD EPYC, Intel Xeon).", "r²SCAN+rVV10 single points on a crystal at several volumes in VASP, 3 runs (1 to 3 atoms): 106 to 303 s each on 16 vCPUs (AMD EPYC).", "a search with the learned potential PET-MAD, 3 runs (48 atoms): 31 to 73 s each on 16 vCPUs (AMD EPYC).", "rev-vdW-DF2 relaxation of a slab in VASP, with the learned potential PET-MAD choosing the steps, 6 runs (48 atoms): 324 to 962 s each on 16 vCPUs (AMD EPYC, Intel Xeon).", "rev-vdW-DF2 single point on a slab in VASP, with Bader's charges by critic2, 2 runs (48 atoms): 316 to 343 s each on 16 vCPUs (AMD EPYC, Intel Xeon).", "RPBE, BEEF-vdW and r²SCAN+rVV10 single points on a slab in VASP, 2 runs (48 atoms): 1,618 to 1,713 s each on 16 vCPUs (AMD EPYC).", "rev-vdW-DF2 test for spin in VASP, 2 runs (48 atoms): 600 to 610 s each on 16 vCPUs (AMD EPYC, Intel Xeon)."]}